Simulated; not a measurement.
{"material": "amorphous Si₃N₄", "defect": "interstitial Br", "method": "These results are calculated by density functional theory, in the hybrid HSE06 unless a key names another functional. The film is modelled by 6 periodic cells, with no surface, which were chosen from 32 for a low energy, a wide gap and few dangling bonds. First learned NEP potentials quenched them from the melt at about 20 K/ps and a chosen density, with springs against gas molecules, and the learned PET-MAD-S 1.6 annealed those. r²SCAN then aged each by keeping whichever of over 100 local disturbances lowered it, and r²SCAN+rVV10 relaxed it to zero stress. Plain r²SCAN then relaxed its atoms once more. Each site is a random hollow of a cell. The film only relaxes about the defect, and isn't melted or annealed with it, so an impurity that was there during growth may be bonded otherwise. The search can move the defect by a bond or more, and to another place at each charge. Our plane-wave PAW DFT code relaxed each charge at fixed volume and spin, first in r²SCAN (500 eV) from distorted starts and from the neighbouring charges' structures, and then in HSE06 (450 eV) from the best of those, at Γ. Spin–orbit coupling and zero-point motion are left out. Charged cells have Kumagai and Oba's correction, and vertical levels that of Gake et al., both in our own code, with the film's dielectric constants from perturbation theory in r²SCAN, at Γ in one to three of its cells.", "known_error": "In our tests, mostly on vacancies, H and main-group guests in oxides and nitrides, a site's thermodynamic level in HSE06 moved by 0.05 eV in VASP at the same structures (root mean square), by 0.2 in a cell four times as large, and by 0.2 with 60% more starts, which moved a mean of six sites by 0.1. Most hardly moved, and a few by 1 eV or more. Those starts moved HSE06's vertical levels by 0.4 eV, and formation energies in both HSE06 and r²SCAN by 0.2, apart from two sites in Si₃N₄. Where we compared them, HSE06's gaps of such cells lay from about 1.5 eV under measured ones (SiO₂ and AlN) to about 1 over (Nb₂O₅), so whether a level near an edge is in a real film's gap isn't settled.", "check_against_measurements": "We found no measured level of an identified defect in an amorphous nitride. In HSE06, eleven vertical levels in amorphous oxides were 0.9 eV from measured absorption, photoemission and detrapping energies (root mean square), which misses our bar of 0.6, though an absorption also has the attraction that these leave out. The error in a change was 1.2 eV, against 2.1 for predicting none. HSE06's thermodynamic levels in two silicate glasses failed against redox potentials in melts: under 80% of pairs were in order, and changes were worse than predicting none. A melt compensates each charge and these cells don't, and the errors follow the defect's charge, by about 1 eV for each unit.", "definitions": "A level is the Fermi level at which two relaxed charges are equal in energy, whatever barrier lies between them. A vertical level keeps the atoms of its first charge, and has no attraction between electron and hole. Each method's edges are its own highest filled and lowest empty levels of the same cell with nothing added. They can be tail states, and they and the film's own traps can lie on the miscoordinated atoms that a fast quench leaves. U is the level at which a charge gains an electron less that at which it loses one. It is given only at sites where every carrier is on or beside the defect, so its mean needn't be the difference of the mean levels. A carrier counts as spread if under about half of it lies in a sphere of 15 atoms' volume. So small a cell can't hold a shallow, hydrogen-like state. A state with no unpaired electron is spin-restricted. Each method has its own state of each charge, which is the lowest that it found, except that one with a spread carrier has to be 0.7 eV lower to count, and one with a carrier trapped elsewhere 0.5 eV. Charges that weren't tried can be lower, as the film itself can trap further carriers. A bond is any contact within 0.45 Å of the covalent radii's sum that no third atom bridges at over 80°. Formation energies have the Fermi level at the method's own valence edge, and exchange atoms with solid Br₂. They leave out what the glass itself gained, where undoing the defect shows a gain. An atom's spin or share is that in its Voronoi cell.", "charges_tried": ["+1", "0", "−1"], "site": "4 of 6", "place_angstrom": [7.26, 7.64, 4.01], "the_host_cells_atoms_by_number_of_bonds_in_r2scan": {"N": {"2": 3, "3": 56, "4": 5}, "Si": {"4": 46, "5": 2}}, "structure_before_relaxing_made_from_the_r2scan_host": {"lattice_angstrom": [[10.895, -0.11, -0.23], [-0.111, 10.593, 0.037], [-0.231, 0.037, 10.568]], "positions_angstrom": {"N1": [8.18, 4.23, 0.93], "N2": [6.52, 0.1, 9.46], "N3": [7.82, 9.2, 4.79], "N4": [3.16, 2.53, 0.58], "N5": [0.16, 4.86, 8.09], "N6": [5.73, 0.32, 6.84], "N7": [5.23, 3.56, 2.25], "N8": [5.9, 0.13, 4.06], "N9": [1.57, 10.33, 7.78], "N10": [7.11, 6.58, 0.59], "N11": [5.29, 4.15, 7.15], "N12": [2.09, 9.65, 10.44], "N13": [7.27, 9.54, 2.02], "N14": [4.32, 7.58, 6.56], "N15": [3.23, 3.65, 5.17], "N16": [2.48, 4.24, 2.72], "N17": [7.47, 2.34, 8.16], "N18": [1.25, 0.19, 2.22], "N19": [9.86, 2.35, 6.88], "N20": [9.54, 6.27, 9.98], "N21": [8.59, 1.46, 0.4], "N22": [4.88, 6.47, 9.06], "N23": [1.02, 7.09, 6.51], "N24": [9.58, 3.28, 4.01], "N25": [4.81, 5.26, 4.49], "N26": [6.9, 1.74, 2.34], "N27": [1.92, 1.7, 6.45], "N28": [6.91, 8.38, 7.76], "N29": [8.71, 10.39, 7.96], "N30": [4.51, 9.2, 8.72], "N31": [4.66, 8.19, 0.63], "N32": [4.71, 6.1, 1.79], "N33": [8.92, 7.16, 2.11], "N34": [7.29, 5.13, 8.63], "N35": [2.18, 9.92, 4.8], "N36": [9.76, 3.53, 9.56], "N37": [10.87, 2.75, 1.55], "N38": [7.17, 5.26, 3.31], "N39": [8.37, 8.78, 10.25], "N40": [5.85, 2.62, 10.38], "N41": [7.79, 4.11, 5.99], "N42": [1.22, 1.8, 4.05], "N43": [1.27, 2.48, 8.97], "N44": [5.33, 8.03, 3.6], "N45": [9.33, 7.93, 6.5], "N46": [3.6, 4.05, 9.38], "N47": [-0.28, 8.82, 8.97], "N48": [2.66, 8.55, 2.48], "N49": [1.31, 4.8, 0.21], "N50": [10.42, 10.21, 5.78], "N51": [2.99, 6.85, 4.39], "N52": [9.47, 0.51, 3.03], "N53": [5.72, 2.46, 4.88], "N54": [2.82, 5.52, 7.28], "N55": [0.02, 5.5, 2.73], "N56": [2.38, 7.81, 8.79], "N57": [3.78, 1.49, 3.0], "N58": [8.13, 1.24, 5.53], "N59": [3.88, 1.31, 8.79], "N60": [9.49, 5.95, 4.81], "N61": [0.95, 4.51, 5.32], "N62": [0.29, 7.95, 4.06], "N63": [0.25, 8.2, 1.18], "N64": [6.75, 6.78, 5.57], "Si65": [7.53, 9.54, 8.91], "Si66": [2.08, 3.61, 10.06], "Si67": [6.29, 0.96, 5.51], "Si68": [5.5, 5.11, 2.94], "Si69": [5.27, 7.87, 7.98], "Si70": [10.62, 7.15, 2.35], "Si71": [8.03, 5.71, 1.96], "Si72": [4.94, 7.01, 5.02], "Si73": [5.34, 6.65, 0.23], "Si74": [1.35, 0.1, 6.06], "Si75": [7.65, 8.09, 6.18], "Si76": [7.79, 5.53, 4.99], "Si77": [4.2, 5.05, 8.19], "Si78": [5.13, 0.16, 8.33], "Si79": [10.46, 7.28, 5.35], "Si80": [6.63, 3.06, 1.33], "Si81": [-0.21, 3.17, 8.38], "Si82": [4.85, 3.74, 5.55], "Si83": [8.1, 0.59, 1.91], "Si84": [1.75, 2.88, 5.28], "Si85": [2.38, 0.58, 3.5], "Si86": [2.02, 8.28, 4.08], "Si87": [7.11, 1.65, 9.69], "Si88": [3.44, 8.7, 9.91], "Si89": [10.62, 5.05, 9.49], "Si90": [6.99, 3.97, 7.55], "Si91": [8.9, 2.9, 5.45], "Si92": [9.89, 9.35, 7.28], "Si93": [9.53, 2.9, 0.5], "Si94": [7.93, 5.56, 10.0], "Si95": [7.91, 8.21, 1.15], "Si96": [9.12, -0.08, 4.68], "Si97": [0.98, 4.37, 1.87], "Si98": [1.35, 9.15, 8.96], "Si99": [4.19, 7.75, 2.26], "Si100": [2.68, 7.22, 7.19], "Si101": [3.54, 2.98, 2.14], "Si102": [11.0, 1.32, 2.58], "Si103": [2.93, 5.1, 4.26], "Si104": [5.48, 1.63, 3.37], "Si105": [6.51, 9.3, 3.63], "Si106": [1.56, 9.36, 1.39], "Si107": [1.18, 5.39, 6.84], "Si108": [2.27, 1.35, 8.1], "Si109": [10.42, 4.69, 4.07], "Si110": [8.53, 1.32, 7.27], "Si111": [9.9, 7.98, 10.1], "Si112": [4.21, 2.55, 9.93], "Br113": [7.26, 7.64, 4.01]}}, "gap_in_hse06_ev": 4.14, "gap_in_r2scan_ev": 3.26, "levels": [{"charges": "+1/0", "above_valence_edge_in_hse06_ev": 1.14, "below_conduction_edge_in_hse06_ev": 3.0, "above_valence_edge_in_r2scan_ev": 0.3, "notes_on_hse06": ["Here a carrier lies mainly on the film's atoms beyond the defect's first neighbours at charge 0, in a trap that the film has anyway or that the defect made."]}, {"charges": "0/−1", "above_valence_edge_in_hse06_ev": 1.23, "below_conduction_edge_in_hse06_ev": 2.9, "above_valence_edge_in_r2scan_ev": 0.69, "notes_on_hse06": ["Here a carrier lies mainly on the film's atoms beyond the defect's first neighbours at charge 0, in a trap that the film has anyway or that the defect made."]}], "states_in_hse06": [{"charge": "+1", "unpaired_electrons": 0, "carriers": "on or beside the defect", "lowest_of_the_charges_tried_at_fermi_levels": "below 1.14 eV", "formation_energy_in_r2scan_ev": 0.54, "correction_included_in_hse06_ev": 0.38, "bonds_of_the_added_Br": "N at 1.85 Å", "new_bonds_between_anions": ["N18–Br113 at 1.85 Å"], "unpaired_electrons_tried_in_either_method": [0, 2], "starts": {"HSE06": 1, "r²SCAN": 25}, "largest_force_ev_per_angstrom": 0.03, "relaxed_positions_of_atoms_that_moved_over_0.15_angstrom": {"N12": [2.17, 9.47, 10.39], "N18": [1.43, -0.09, 2.07], "N37": [10.7, 2.99, 1.68], "N48": [2.72, 8.32, 2.47], "N52": [9.38, 0.65, 3.14], "N63": [0.31, 8.04, 1.16], "Si85": [2.24, 0.64, 3.42], "Si88": [3.51, 8.57, 9.82], "Si102": [10.45, 2.06, 3.12], "Si106": [1.72, 9.06, 1.31], "Br113": [11.11, 11.04, 0.54]}}, {"charge": "0", "unpaired_electrons": 1, "carriers": "some trapped elsewhere in the film", "lowest_of_the_charges_tried_at_fermi_levels": "above 1.14 eV and below 1.23 eV", "formation_energy_in_r2scan_ev": 0.84, "bonds_of_the_added_Br": "Si at 2.19 Å", "atoms_with_most_spin": [{"atom": "N18", "spin": 0.72, "from_the_added_atom_angstrom": 2.7, "bonds": "Si at 1.70, Si at 1.70 Å"}, {"atom": "Br113", "spin": 0.12}], "other_minima": [{"uncorrected_energy_over_this_in_hse06_ev": 0.76, "unpaired_electrons": 1, "carriers": "on or beside the defect"}], "unpaired_electrons_tried_in_either_method": [1], "starts": {"HSE06": 3, "r²SCAN": 25}, "largest_force_ev_per_angstrom": 0.009, "relaxed_positions_of_atoms_that_moved_over_0.15_angstrom": {"N1": [7.84, 4.41, 0.94], "N10": [7.1, 6.76, 0.58], "N12": [2.12, 9.49, 10.41], "N18": [1.38, -0.11, 2.26], "N36": [9.84, 3.38, 9.54], "N43": [1.42, 2.66, 8.77], "N47": [-0.26, 8.68, 8.91], "N48": [2.66, 8.3, 2.46], "N52": [9.4, 0.62, 3.14], "N61": [0.86, 4.42, 5.46], "Si71": [7.9, 5.81, 1.96], "Si93": [10.03, 2.27, 0.26], "Si102": [10.49, 2.0, 3.13], "Si106": [1.64, 9.12, 1.35], "Br113": [11.09, 11.11, -0.28]}}, {"charge": "−1", "unpaired_electrons": 0, "lowest_of_the_charges_tried_at_fermi_levels": "above 1.23 eV", "formation_energy_in_r2scan_ev": 1.53, "correction_included_in_hse06_ev": 0.0, "bonds_of_the_added_Br": "Si at 2.16 Å", "unpaired_electrons_tried_in_either_method": [0], "starts": {"HSE06": 1, "r²SCAN": 16}, "largest_force_ev_per_angstrom": 0.029, "relaxed_positions_of_atoms_that_moved_over_0.15_angstrom": {"N1": [7.84, 4.42, 0.94], "N10": [7.1, 6.76, 0.58], "N18": [1.35, 0.01, 2.21], "N43": [1.43, 2.69, 8.76], "N47": [-0.27, 8.67, 8.9], "N48": [2.66, 8.32, 2.45], "N52": [9.39, 0.61, 3.14], "N61": [0.86, 4.42, 5.46], "Si71": [7.9, 5.81, 1.96], "Si85": [2.23, 0.59, 3.44], "Si93": [10.03, 2.27, 0.25], "Si102": [10.53, 1.96, 3.11], "Br113": [10.93, 11.13, -0.53]}}]}